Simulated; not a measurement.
{"material": "amorphous Sb₂₇Se₇₃", "family": "infrared chalcogenide glasses", "design": {"base": "Se", "second": "Sb", "second_percent": 27, "third": null, "third_percent": 0, "fourth": null, "fourth_percent": 0}, "nominal_atomic_percent": {"Sb": 27.0, "Se": 73.0}, "method": "One cell of this glass. A learned potential (a NEP) made a melt of about 100 atoms at 1400 K. The DFT code then cooled it on r²SCAN+rVV10's own forces, from 1200 to 300 K at 14 K/ps under 0.3 GPa, at Γ, with large-core PAW datasets, a cutoff of 300 eV, a smearing of 0.15 eV, steps of 10 fs and a loose convergence of the electrons. It then relaxed the atoms and the volume at 0 K, with its usual datasets. One cell's values scatter about the glass's. The load was chosen to bring six trial glasses near their measured densities when a learned potential cooled them. So fast a quench leaves more disorder than a real glass has, and the composition may really crystallise or unmix. The DFT code calculated the cells in r²SCAN+rVV10 at Γ, without spin. A cell counts as relaxed if no force is over 0.15 eV/Å. A learned potential proposes how the ions follow a strain or a field, and directions in which it slides are pinned. That can leave one cell's modulus a fifth too high. The moduli are Voigt's averages, an upper bound. Neighbours are counted within 0.4 Å of the sum of their covalent radii but not across four-membered rings, and their means are over the atoms. The mean bond length averages each kind of bond's median. The formation energy is from the elements' crystals, in the same build and at the same cutoff but on their own k-meshes, with no correction. The electrons' responses are plain r²SCAN's. ε∞ and the Born charges are by perturbation theory, on a shifted 2×2×2 mesh. The spectrum is the DFT code's, of independent electrons on a 2×2×2 mesh, with the empty bands raised by HSE06's shift. Tauc's line is fitted where α is 100,000 to 400,000 per cm. The index is at 1550 nm, from that spectrum alone. The index leaves out the defects' absorption, below the Tauc gap or under 0.25 eV in r²SCAN. From that cut up to the foot of the range of Tauc's fit, or to 0.2 eV above the cut if that is higher, ε₂ is capped by a curve of Tauc's form, (1 − cut/E)², which is scaled to meet the spectrum there, so that ε₂ falls to zero with no step. That shape is a choice. The cut, and the share of ε₂ that the cap keeps, are the whole glass's. A nearly gapless cell's index can be a fifth from the others'. In plain r²SCAN this cell's gap is 1.17 eV at Γ, but 0.98 eV on the spectrum's mesh, so a gap at Γ overstates its band gap.", "check_against_measurements": "None of these values has been checked against measurements.", "atoms_in_the_cell": {"Sb": 28, "Se": 75}, "density_g_per_cm3": 4.883, "youngs_modulus_gpa": null, "mean_coordination": 2.291, "mean_bond_length_angstrom": 2.557, "formation_energy_ev_per_atom": -0.093, "static_dielectric_constant": 15.887, "refractive_index": 3.01, "tauc_gap_ev": 1.352, "bulk_modulus_gpa": null, "shear_modulus_gpa": null, "electronic_dielectric_constant": 9.252, "hse06_gap_between_levels_at_gamma_ev": 1.651, "failures": [], "structure_relaxed_by_dft": {"cubic_cell_side_angstrom": 14.696, "positions_angstrom": {"Sb": [[13.861, 1.826, 0.149], [1.625, 1.183, 7.404], [8.254, 14.114, 8.723], [1.187, 6.41, 5.372], [12.617, 1.848, 4.043], [9.954, 13.876, 4.819], [8.829, 11.502, 13.072], [7.983, 10.828, 2.605], [9.889, 7.538, 7.704], [11.702, 11.59, 8.146], [4.632, 11.677, 11.631], [6.526, 0.551, 4.884], [10.147, 7.509, 11.679], [1.832, 12.652, 9.611], [3.777, 0.621, 2.372], [14.325, 5.093, 2.219], [10.234, 0.981, 11.192], [11.54, 11.768, 1.197], [0.029, 3.569, 10.758], [3.15, 2.83, 13.252], [8.539, 3.678, 7.087], [7.291, 3.066, 12.739], [10.052, 7.784, 0.694], [6.213, 6.701, 1.194], [3.048, 7.326, 11.127], [1.767, 12.325, 4.836], [3.798, 4.538, 7.925], [7.415, 6.52, 4.685]], "Se": [[3.599, 10.13, 13.429], [5.905, 12.083, 1.472], [6.558, 0.942, 7.481], [9.447, 9.311, 5.848], [10.929, 4.427, 10.694], [3.897, 3.12, 3.071], [8.182, 2.473, 10.316], [1.091, 7.047, 12.853], [11.219, 2.95, 12.575], [7.764, 11.707, 7.784], [1.387, 8.611, 3.946], [2.231, 5.449, 1.377], [0.038, 8.352, 8.618], [11.149, 9.187, 13.437], [13.785, 3.369, 5.869], [12.874, 9.519, 9.409], [7.554, 12.839, 5.107], [1.38, 4.894, 8.969], [11.383, 1.196, 0.984], [5.106, 7.078, 3.475], [1.08, 0.09, 5.078], [7.733, 5.232, 9.082], [7.695, 9.093, 0.538], [14.324, 10.918, 12.326], [11.89, 13.648, 12.862], [6.173, 5.438, 12.327], [8.816, 0.281, 13.324], [3.321, 6.86, 6.786], [4.179, 12.297, 5.785], [10.112, 5.526, 6.018], [11.393, 10.648, 5.741], [8.946, 10.554, 9.542], [12.385, 3.344, 7.789], [10.374, 3.277, 1.258], [4.97, 3.848, 1.057], [3.261, 2.727, 6.104], [4.835, 8.215, 12.802], [9.2, 12.95, 1.696], [13.834, 7.005, 6.881], [13.789, 8.63, 3.418], [13.607, 13.08, 7.184], [9.074, 6.037, 13.485], [12.393, 6.164, 11.247], [10.797, 9.776, 2.606], [8.877, 1.495, 4.274], [0.102, 2.033, 2.592], [13.561, 4.366, 14.553], [8.293, 5.63, 2.335], [3.408, 14.202, 8.202], [7.209, 13.478, 12.408], [3.492, 10.65, 9.522], [14.207, 13.218, 12.349], [4.706, 10.279, 4.568], [7.327, 7.313, 7.99], [2.065, 7.472, 0.252], [1.57, 1.641, 11.457], [0.563, 11.39, 6.986], [7.033, 2.739, 1.484], [6.245, 0.466, 1.456], [2.463, 0.779, 0.182], [6.514, 4.246, 5.542], [2.825, 13.446, 11.96], [4.137, 4.916, 11.164], [10.476, 14.469, 7.367], [14.33, 10.281, 14.63], [13.439, 7.411, 1.408], [0.102, 13.532, 1.626], [4.259, 10.603, 2.289], [5.189, 1.641, 12.19], [1.246, 11.524, 1.028], [10.643, 12.289, 11.265], [7.661, 9.824, 11.437], [11.46, 4.057, 3.241], [13.094, 12.808, 3.08], [13.347, 1.825, 9.309]]}}, "notes_on_the_results": {"why_null": "Values of youngs_modulus_gpa, bulk_modulus_gpa and shear_modulus_gpa that aren't known to be sound are left out."}, "run_times": ["melt and quench on a learned NEP in LAMMPS, and an anneal on PET-MAD-S 1.6, of which only 4 hot melts are used here, 6 runs (97 to 103 atoms): 683 to 880 s each on 4 vCPUs (Intel Xeon).", "r²SCAN+rVV10 dynamics in the DFT code, for one of a quench's four stages, 16 runs (97 to 103 atoms): 2,332 to 11,401 s each on 16 vCPUs (AMD EPYC, Intel Xeon).", "r²SCAN+rVV10 relaxation, 4 runs (97 to 103 atoms): 112 to 478 s each on 8 vCPUs (AMD EPYC, Intel Xeon).", "r²SCAN+rVV10 elastic constants in the DFT code, with the ions' moves proposed by the learned potential PET-MAD-S 1.6, 4 runs (97 to 103 atoms): 311 to 478 s each on 16 vCPUs (Intel Xeon).", "r²SCAN optical spectrum and HSE06 levels in the DFT code, 4 runs (97 to 103 atoms): 157 to 425 s each on 16 vCPUs (AMD EPYC, Intel Xeon).", "r²SCAN response to a field in the DFT code, 4 runs (97 to 103 atoms): 343 to 728 s each on 16 vCPUs (AMD EPYC, Intel Xeon).", "r²SCAN+rVV10 force constants in the DFT code, along moves proposed by the learned potential PET-MAD-S 1.6, 4 runs (97 to 103 atoms): 193 to 362 s each on 16 vCPUs (AMD EPYC, Intel Xeon)."]}